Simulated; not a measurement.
{"formula": "La2MnGe3", "space_group": "Fmmm", "property": "relaxed structure and formation energy", "method": {"name": "r²SCAN", "program": "dft", "known_error": "On magnetic metals in our tests, it missed measured formation enthalpies by 0.08 eV per atom and volumes by 2% on average. Its competing phases and elements may have used any of our builds. Put on one zero, their energies agreed within 0.13 meV per atom in nine of ten, but about one magnetic run in fifty ended in another state."}, "notes": ["A learned potential took the relaxation's first steps, and DFT finished it. No distortion of lower symmetry was looked for, except any that an order of spins or orbitals brings, so the crystal may be unstable against one.", "The hull is built from a list of measured and predicted phases of these elements, in the same method. Most of those were relaxed by a learned potential and then loosely by DFT, which in a few left the potential's cell as it was.", "In our tests the cohesive energies of 22 transition metals missed by 0.4 eV per atom on average, and a compound carries its elements' errors in proportion.", "The states at the Fermi level are averaged over about 0.1 eV.", "A label such as La1 counts that element's sites, in the structure's order.", "The formation energy is relative to double hcp La, antiferromagnetic δ-Mn (lower in r²SCAN than its usual form) and diamond Ge.", "Our list of phases has no other structure of this formula, so none was compared.", "r²SCAN can give a metal moments that are too large, or that the real one lacks, and can choose the wrong order."], "structure": {"cell": {"a": 8.806, "b": 8.612, "c": 14.861}, "sites": [["La", "8f", 0.25, 0.25, 0.25], ["La", "8g", 0.2431, 0, 0], ["Mn", "8i", 0, 0, 0.3333], ["Ge", "8i", 0, 0, 0.1688], ["Ge", "16m", 0, 0.242, 0.4156]], "relaxed_in": "r²SCAN", "before_relaxation": {"source": "a calculated one from the Alexandria database", "space_group": "Fmmm", "cell": {"a": 8.588, "b": 8.654, "c": 15.009}, "sites": [["La", "8f", 0.25, 0.25, 0.25], ["La", "8g", 0.245, 0, 0], ["Mn", "8i", 0, 0, 0.3321], ["Ge", "8i", 0, 0, 0.1698], ["Ge", "16m", 0, 0.238, 0.4144]]}}, "values": {"formation_energy_eV_per_atom": -0.734, "energy_above_hull_meV_per_atom": 58, "cohesive_energy_eV_per_atom": 4.52, "band_gap_eV": 0.0, "states_at_fermi_level_per_eV_per_atom": 0.44, "unenhanced_sommerfeld_coefficient_mJ_per_K2_per_mol_of_atoms": 1.03, "density_g_per_cm3": 6.49, "volume_Å3_per_atom": 23.48, "magnetic_order": "antiferromagnetic", "kind_of_order_is_decided_in_this_method": true, "net_moment_μB_per_formula_unit": 0.0, "dimensions_of_bonding": 3, "is_polar": false, "nearest_neighbours_Å": {"Mn–Ge": 2.42, "La–Ge": 3.3}, "neighbours": {"La1": "8 Ge (4 at 3.30 and 4 at 3.31 Å) and 4 Mn at 3.32 Å", "La2": "10 Ge (2 at 3.30, 4 at 3.32 and 4 at 3.33 Å) and 2 Mn at 3.35 Å", "Mn": "3 Ge (2 at 2.42 and 1 at 2.44 Å) and 6 La (4 at 3.32 and 2 at 3.35 Å)", "Ge1": "1 Mn at 2.44 Å, 2 Ge at 2.55 Å and 6 La (2 at 3.30 and 4 at 3.31 Å)", "Ge2": "1 Mn at 2.42 Å, 2 Ge at 2.51 and 2.55 Å and 6 La (2 at 3.30, 2 at 3.32 and 2 at 3.33 Å)"}, "lowest_mixture_of_other_formulas": [{"formula": "LaMn2Ge2", "space_group": "I4/mmm", "share_of_atoms": 0.417, "formation_energy_eV_per_atom": -0.653, "structure_is_from": "the Materials Project"}, {"formula": "La3Ge5", "space_group": "Fdd2", "share_of_atoms": 0.333, "formation_energy_eV_per_atom": -0.855, "structure_is_from": "the Materials Project"}, {"formula": "LaGe", "space_group": "Cmcm", "share_of_atoms": 0.25, "formation_energy_eV_per_atom": -0.942, "structure_is_from": "the Materials Project"}], "energy_above_that_mixture_meV_per_atom": 58}, "run_times": {"relaxation_and_ground_state": ["The learned potential PET-OMat, first guess at the structure, which DFT may not use (12 atoms): 10 s on 4 vCPUs (AMD EPYC).", "r²SCAN single point, 3 runs (12 atoms, spin-polarised): from 21 s (32 k-points) to 57 s (128 k-points, light settings) on 4 vCPUs (Intel Xeon), summing to 1.9 min.", "r²SCAN single point, 10 runs (spin-polarised): from 8 s (24 atoms, 64 k-points, light settings) to 54 s (12 atoms, 360 k-points) on 16 vCPUs, summing to 4.2 min.", "r²SCAN relaxation, 2 runs (12 atoms, 147 k-points, spin-polarised): 36 s (6 steps) and 43 s (5 steps) on 16 vCPUs.", "r²SCAN single point with band energies (12 atoms, 360 k-points, bands at 160 k-points, spin-polarised): 99 s on 16 vCPUs (AMD EPYC).", "Together these used 2.1 vCPU-hours."]}}